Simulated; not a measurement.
{"series": "Core levels after adsorption of the metal carbonyls on bare W(110)", "what_changes": "the metal", "about": "These values are gathered from the members' own records, and the series may have further members that aren't given here. A pair of members is compared in the methods that have both. The methods disagree on it if two put it in opposite orders, each by more than any stated margin, and it's otherwise too close to tell if one is within that margin. Signs are counted likewise. A percentage is null where the mean size is within the margin. Agreement between methods doesn't show that they're right.", "quantities": [{"quantity": "O 1s binding energy from the Fermi level, in eV", "methods_and_checks": ["Plane-wave PAW DFT in VASP 6.6.1, as the difference of total energies with and without a core hole, corrected on a surface for the hole's periodic images. Each functional takes the same structure, which r²SCAN+rVV10 in our DFT code relaxed, mostly from a learned potential's proposal. Each element's binding energies are tied to one measured line, so the functionals' agreement on their size shows little, and it's their changes between members that test them. The runs have a frozen core, and on our test molecules r²SCAN's 2p shifts of Al, Si, P and S were on average 6 to 7% larger than all-electron PySCF's, by up to 0.6 eV, and some metals' were off by as large a share or more. A small shift whose initial- and final-state parts nearly cancel can be off by a larger one. A member with unlike atoms of an element gives the sort that its note names. Unless the quantity names an element, that atom can be of another element from one member to the next, as the one that binds comes first. Outside metals each face has its own zero, its vacuum level, so a change of binding energy between faces includes that of their potentials, and spectra wouldn't show it as it stands. Members can differ in their site and coverage, and their own records have the known errors."], "members": [{"member": "Mo(CO)6", "note": "", "r²SCAN": 531.36, "RPBE": 531.41, "PBEsol": 531.59}, {"member": "W(CO)6", "note": "1s of O in W(CO)6, bonded to C, and to 2 W of the surface; its own record has a doubt; its sort is unchecked against measurements", "r²SCAN": 531.23, "RPBE": 531.29, "PBEsol": 531.47}], "agreement": {"margin": 0.1, "all methods": {"on_each_member's_sign": {"agree": 2, "disagree": 0}, "on_each_pair's_order": {"agree": 1, "disagree": 0}}, "RPBE against r²SCAN": {"on_each_member's_sign": {"agree": 2, "disagree": 0}, "on_each_pair's_order": {"agree": 1, "disagree": 0}, "mean_difference": 0.055, "mean_absolute_difference_as_percent_of_the_mean_size": 0.0, "mean_absolute_difference_in_changes_between_members_as_percent_of_their_mean_size": 7.7}, "PBEsol against r²SCAN": {"on_each_member's_sign": {"agree": 2, "disagree": 0}, "on_each_pair's_order": {"agree": 1, "disagree": 0}, "mean_difference": 0.235, "mean_absolute_difference_as_percent_of_the_mean_size": 0.0, "mean_absolute_difference_in_changes_between_members_as_percent_of_their_mean_size": 7.7}}}, {"quantity": "C 1s binding energy from the Fermi level, in eV", "methods_and_checks": ["Plane-wave PAW DFT in VASP 6.6.1, as the difference of total energies with and without a core hole, corrected on a surface for the hole's periodic images. Each functional takes the same structure, which r²SCAN+rVV10 in our DFT code relaxed, mostly from a learned potential's proposal. Each element's binding energies are tied to one measured line, so the functionals' agreement on their size shows little, and it's their changes between members that test them. The runs have a frozen core, and on our test molecules r²SCAN's 2p shifts of Al, Si, P and S were on average 6 to 7% larger than all-electron PySCF's, by up to 0.6 eV, and some metals' were off by as large a share or more. A small shift whose initial- and final-state parts nearly cancel can be off by a larger one. A member with unlike atoms of an element gives the sort that its note names. Unless the quantity names an element, that atom can be of another element from one member to the next, as the one that binds comes first. Outside metals each face has its own zero, its vacuum level, so a change of binding energy between faces includes that of their potentials, and spectra wouldn't show it as it stands. Members can differ in their site and coverage, and their own records have the known errors."], "members": [{"member": "Mo(CO)6", "note": "", "r²SCAN": 284.5, "RPBE": 284.58, "PBEsol": 284.8}, {"member": "W(CO)6", "note": "1s of C in W(CO)6, bonded to O and W, and to 3 W of the surface; the mean of 2 at 284.30 and 1 at 284.97 in r²SCAN; its own record has a doubt; its sort is unchecked against measurements", "r²SCAN": 284.53, "RPBE": 284.57, "PBEsol": 284.8}], "agreement": {"margin": 0.1, "all methods": {"on_each_member's_sign": {"agree": 2, "disagree": 0}, "on_each_pair's_order": {"agree": 0, "disagree": 0, "too_close_to_tell": 1}}, "RPBE against r²SCAN": {"on_each_member's_sign": {"agree": 2, "disagree": 0}, "on_each_pair's_order": {"agree": 0, "disagree": 0, "too_close_to_tell": 1}, "mean_difference": 0.06, "mean_absolute_difference_as_percent_of_the_mean_size": 0.0, "mean_absolute_difference_in_changes_between_members_as_percent_of_their_mean_size": null}, "PBEsol against r²SCAN": {"on_each_member's_sign": {"agree": 2, "disagree": 0}, "on_each_pair's_order": {"agree": 0, "disagree": 0, "too_close_to_tell": 1}, "mean_difference": 0.285, "mean_absolute_difference_as_percent_of_the_mean_size": 0.1, "mean_absolute_difference_in_changes_between_members_as_percent_of_their_mean_size": null}}}, {"quantity": "shift from the substrate's own line, of a surface atom that the species has changed, in eV", "methods_and_checks": ["Plane-wave PAW DFT in VASP 6.6.1, as the difference of total energies with and without a core hole, corrected on a surface for the hole's periodic images. Each functional takes the same structure, which r²SCAN+rVV10 in our DFT code relaxed, mostly from a learned potential's proposal. Each element's binding energies are tied to one measured line, so the functionals' agreement on their size shows little, and it's their changes between members that test them. The runs have a frozen core, and on our test molecules r²SCAN's 2p shifts of Al, Si, P and S were on average 6 to 7% larger than all-electron PySCF's, by up to 0.6 eV, and some metals' were off by as large a share or more. A small shift whose initial- and final-state parts nearly cancel can be off by a larger one. A member with unlike atoms of an element gives the sort that its note names. Unless the quantity names an element, that atom can be of another element from one member to the next, as the one that binds comes first. Outside metals each face has its own zero, its vacuum level, so a change of binding energy between faces includes that of their potentials, and spectra wouldn't show it as it stands. Members can differ in their site and coverage, and their own records have the known errors."], "members": [{"member": "Mo(CO)6", "note": "4f7/2 of surface W bonded to 10 W, and to O and C of the species; its sort is unchecked against measurements", "r²SCAN": -0.04, "RPBE": -0.04, "PBEsol": -0.04}, {"member": "W(CO)6", "note": "4f7/2 of surface W bonded to 10 W, and to 2 C of the species; its own record has a doubt; its sort is unchecked against measurements", "r²SCAN": -0.33, "RPBE": -0.31, "PBEsol": -0.31}], "agreement": {"margin": 0.1, "all methods": {"on_each_member's_sign": {"agree": 1, "disagree": 0, "too_close_to_tell": 1}, "on_each_pair's_order": {"agree": 1, "disagree": 0}}, "RPBE against r²SCAN": {"on_each_member's_sign": {"agree": 1, "disagree": 0, "too_close_to_tell": 1}, "on_each_pair's_order": {"agree": 1, "disagree": 0}, "mean_difference": 0.01, "mean_absolute_difference_as_percent_of_the_mean_size": 5.4, "mean_absolute_difference_in_changes_between_members_as_percent_of_their_mean_size": 6.9}, "PBEsol against r²SCAN": {"on_each_member's_sign": {"agree": 1, "disagree": 0, "too_close_to_tell": 1}, "on_each_pair's_order": {"agree": 1, "disagree": 0}, "mean_difference": 0.01, "mean_absolute_difference_as_percent_of_the_mean_size": 5.4, "mean_absolute_difference_in_changes_between_members_as_percent_of_their_mean_size": 6.9}}}]}